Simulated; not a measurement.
{"formula": "Sc4Co3Cu", "space_group": "P4/mmm", "property": "magnetic moments under pressure", "method": {"name": "r²SCAN, from cells of slightly less and more volume with the shape and atoms relaxed, at 0 K", "program": "dft", "known_error": "In our tests of r²SCAN on three strongly magnetic metals, the net moment's fall with pressure was within 12% of the measured one in two of them, but three times too small in YFe₂, and in 29 crystals whose d ln m/d ln V was 1 or more, another meta-GGA found no magnetic order in half, and typically differed by a factor of two in the rest."}, "notes": ["The remaining notes are on the crystal's structure and ground state.", "r²SCAN can give a metal moments that are too large, or that the real one lacks, and can choose the wrong order."], "values": {"log_moment_slope_with_log_volume": 1.79, "hydrostatic_bulk_modulus_GPa": 98.9}, "structure": {"cell": {"a": 3.174, "c": 12.649}, "sites": [["Sc", "2g", 0, 0, 0.1226], ["Sc", "2g", 0, 0, 0.3669], ["Co", "1c", 0.5, 0.5, 0], ["Co", "2h", 0.5, 0.5, 0.2501], ["Cu", "1d", 0.5, 0.5, 0.5]], "relaxed_in": "r²SCAN", "starting_structure": "a calculated one from the Alexandria database"}, "ground_state": {"method": "r²SCAN", "program": "dft", "energy_above_hull_meV_per_atom": 0, "magnetic_order": "ferromagnetic"}, "notes_on_the_results": {"notes": ["With 2% less and more volume (steps of 0.02 in ln V), and the shape and atoms relaxed, in the same magnetic order, the pressure changes by +2.06 and −1.89 GPa, which is a bulk modulus of 98.9 GPa. Each 1% of volume changes a by 0.33% and c by 0.33%.", "The integral of the spin density's size, which is 0.81 μB per atom, changes by −3.61% when squeezed and by +3.56% when stretched, so d ln m/d ln V is 1.79. The net moment changes by +0.013 and −0.014 μB per formula unit."]}, "run_times": {"this_property": ["r²SCAN relaxation in a fixed cell, 5 runs (8 atoms, 676 k-points, spin-polarised): from 15 s (1 step) to 29 s (3 steps) on 16 vCPUs, summing to 1.7 min."]}}